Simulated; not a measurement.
{"formula": "Be3Al2Si6O18", "space_group": "P6/mcc", "property": "relaxed structure and ground state", "method": {"name": "revPBE+D3", "program": "dft", "in_general": "The crystal is relaxed with density functional theory in a plane-wave PAW code, using revPBE+D3, with spin. That is revPBE, a GGA functional, with the D3(BJ) correction for dispersion forces. DFT starts from a learned potential's guess (PET-MAD or PET-OMat) where that lies near the starting structure, and from the starting structure too where the guess goes far. A few collinear magnetic orders are tried wherever a moment survives, and the relaxation keeps the starting symmetry unless such an order lowers it. All this is at 0 K, for perfectly ordered crystals, without zero-point energy, spin–orbit coupling or a Hubbard U."}, "structure": {"cell": {"a": 9.276, "c": 9.238}, "sites": [["Be", "6f", 0.5, 0, 0.25], ["Al", "4c", "1/3", "2/3", 0.25], ["Si", "12l", 0.1155, 0.3879, 0], ["O", "12l", 0.0736, 0.7644, 0], ["O", "24m", 0.1451, 0.4989, 0.1458]], "relaxed_in": "revPBE+D3", "starting_structure": "a measured one from the Crystallography Open Database", "before_relaxation": {"space_group": "P6/mcc", "cell": {"a": 9.208, "c": 9.188}, "sites": [["Be", "6f", 0.5, 0, 0.25], ["Al", "4c", "1/3", "2/3", 0.25], ["Si", "12l", 0.1159, 0.3876, 0], ["O", "12l", 0.0734, 0.7631, 0], ["O", "24m", 0.1456, 0.4985, 0.1453]]}}, "values": {"volume_Å3_per_atom": 11.87, "density_g_per_cm3": 2.59, "formation_energy_eV_per_atom": -2.717, "band_gap_eV": 5.56, "least_direct_gap_eV": 5.63, "magnetic_order": "none"}, "measured": ["Measured at an unlisted temperature: a = 9.208 Å and c = 9.188 Å (Hazen et al., American Mineralogist 71, 977, 1986; COD 9001018). The relaxed volume is 2.0% larger. In the measured cell, the relaxed fractional coordinates put every atom within 0.02 Å of its measured place."], "notes_on_the_results": {"notes": ["Relaxed Be₃Al₂Si₆O₁₈: space group P6/mcc, 58 atoms in the primitive cell, 11.87 Å³ per atom, 2.59 g/cm³", "Neighbours: Be has 4 O at 1.66 Å [BeO₄, with angles of 91, 109 and 131°]. Al has 6 O at 1.92 Å [AlO₆ octahedron, angles 76 to 97°]. Si has 4 O (2 at 1.61 and 2 at 1.63 Å) [SiO₄ tetrahedron]. O1 has 2 Si at 1.61 Å (167° apart). O2 has 1 Si at 1.63 Å, 1 Be at 1.66 Å and 1 Al at 1.92 Å. The shortest Be–Al distance is 2.68 Å, Be–Si 2.95 Å, Si–Si 3.20 Å and Al–Si 3.30 Å.", "Formation energy: −2.717 eV per atom, from hcp Be (space group P6_3/mmc), fcc Al (space group Fm-3m), Si (space group Fd-3m) and O₂ molecules.", "Magnetism: no moments survive from a start with parallel spins.", "Band gap (revPBE+D3): 5.56 eV, indirect, from K to Γ. The least direct gap is 5.63 eV, at Γ."]}, "run_times": {"this_calculation": ["The learned potential PET-MAD, first guess at the structure, which DFT may not use (58 atoms): 14 s on 4 vCPUs (Intel Xeon).", "revPBE+D3 single point (58 atoms, 3×3×3 k-mesh, spin-polarised): 13 s on 16 vCPUs (AMD EPYC).", "revPBE+D3 single point (58 atoms, 4×4×4 k-mesh): 15 s on 4 vCPUs (AMD EPYC).", "revPBE+D3 relaxation (58 atoms, 3×3×3 k-mesh, 6 steps): 34 s on 16 vCPUs (Intel Xeon).", "revPBE+D3 single point with band energies, 3 runs (58 atoms, 3×3×3 k-mesh): from 8 s (bands at 12 k-points) to 15 s (bands at 40 k-points) on 16 vCPUs (AMD EPYC), summing to 31 s.", "s-dftd3, D3 dispersion energies at several volumes (58 atoms): 1 s on 4 vCPUs (AMD EPYC).", "Together these used 23 vCPU-minutes."]}}